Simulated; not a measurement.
{"formula": "Li2SrNpCl8", "space_group": "P2/m", "property": "refractive index and optical absorption", "method": {"name": "r²SCAN+rVV10 by independent particles, moved to HSE06's gap, without excitons, local fields, phonons or spin–orbit coupling", "program": "dft", "known_error": "We have no test on magnets, and in our tests on 54 other crystals with direct gaps over 1.2 eV, it missed the refractive index measured below the gap by 3% on average."}, "notes": ["In a magnet one shift for all transitions is crude, and those within an ion's own shell, which colour many such crystals, are missing. With Np, spin–orbit coupling could lower the edge by anything from almost nothing to about 1.2 eV, and no value from this spectrum is corrected for that. If p, d or f levels of Np form a band edge, spin–orbit coupling mixes them, which can brighten a weak or forbidden transition, though not one that parity forbids, and can shrink the spread between polarisations. r²SCAN+rVV10 misplaces the f levels of Np, so the transitions from or to them are unreliable.", "Spin–orbit coupling, which is left out, splits a partly filled f shell, and may change the gap and this spectrum markedly.", "The onsets share the error of HSE06's gap. We have no test on such magnets, and in our tests on four magnetic dioxides of actinides HSE06 missed the measured gap by 0.3 eV on average.", "Coordinates of k are in the reciprocal axes of the conventional cell.", "The remaining notes are on the crystal's structure and ground state.", "A partly filled 5f shell has several states in r²SCAN, and a calculation can end in one that is up to 0.1 eV per atom above the lowest, with another gap and another ranking of the magnetic orders.", "The ground state's moments on neptunium are the spins alone, without the orbital moments that spin–orbit coupling brings. The real moments on neptunium, and their order, may be quite different, or they may vanish.", "r²SCAN puts the filled 5f levels of neptunium too high and the empty ones too low, so the real gap may be much wider than r²SCAN's, as it was by 1.5 to 2 eV in our tests of three dioxides.", "With spin–orbit coupling a gap in r²SCAN+rVV10 is usually too narrow, so it needn't be nearer the real one than the gap without.", "r²SCAN+rVV10 can choose the wrong magnetic order, or give one to a crystal that really has none."], "caution": "The crystal's structure or ground state is in some doubt; see the notes after the results.", "structure": {"cell": {"a": 6.049, "b": 8.504, "c": 6.15, "beta": 92.91}, "sites": [["Li", "2i", 0, 0.2005, 0], ["Sr", "1g", 0.5, 0, 0.5], ["Np", "1h", 0.5, 0.5, 0.5], ["Cl", "2m", 0.2143, 0, 0.843], ["Cl", "2n", 0.2417, 0.5, 0.8163], ["Cl", "4o", 0.2573, 0.2717, 0.319]], "relaxed_in": "r²SCAN+rVV10", "starting_structure": "a calculated one from the Alexandria database"}, "values": {"refractive_index_at_long_wavelengths": 1.72, "electronic_permittivity": 2.96, "refractive_index_at_589_nm": 1.75, "refractive_index_at_589_nm_by_polarisation": {"at 42° from a": 1.72, "along b": 1.75, "at 39° from c": 1.79}, "birefringence_at_long_wavelengths": 0.058, "birefringence_at_589_nm": 0.065, "abbe_number": 34, "onset_of_direct_absorption_at_1_per_μm_eV": 4.04, "onset_above_band_gap_eV": 0.63, "onset_of_direct_absorption_at_10_per_μm_eV": 5.44, "direct_absorption_at_589_nm_per_μm": 0, "efficiency_of_an_ideal_solar_cell_0.5_μm_thick_by_direct_absorption_percent": 0.3}, "ground_state": {"method": "r²SCAN+rVV10", "program": "dft", "energy_above_hull_meV_per_atom": 60, "magnetic_order": "ferromagnetic", "kind_of_order_is_decided_in_this_method": false}, "notes_on_the_results": {"notes": ["Every transition is moved up by 1.69 eV, which makes the least direct gap 3.43 eV, as in HSE06. The band gap in HSE06 is 3.40 eV, and without phonons nothing is absorbed between the two.", "The transition across r²SCAN+rVV10's least direct gap, at the zone-boundary point k = (0.5, 0.5, −0.5), is forbidden or nearly so: its Kane energy 2|p|²/m is under 0.01 eV. No transition at that point up to 3.0 eV higher has a mean Kane energy of 1 eV.", "Direct absorption that is under 1 per μm, but can still matter in a thick piece, begins at the least direct gap of 3.43 eV.", "Some polarisation reaches 1 per μm at 3.63 eV, and each has done so by 4.06 eV. But they don't all reach it at once until 4.35 eV.", "Up to 10 eV, the mean ε₂, smoothed by 0.1 eV, has peaks of 0.70 at 4.6 eV, 2.0 at 6.9 eV, 2.5 at 8.7 eV and 2.8 at 9.7 eV.", "The mean indices, the absorption, its onsets and the efficiency are from n and k averaged over the three principal polarisations, whose permittivities are the eigenvalues of the complex tensor. The electronic permittivity is the mean of those eigenvalues in the static limit, and so needn't be the mean index squared.", "The remaining notes are on the crystal's structure and ground state.", "The magnetic order is undecided, since the lowest states are too close to rank with confidence."]}, "run_times": {"this_property": ["HSE06 single point with band energies, 2 runs (12 atoms, 24 k-points, bands at 4 k-points, spin-polarised): 2.1 to 4.4 min each on 16 vCPUs (Intel Xeon).", "PBEsol+U single point, 2 runs (12 atoms, 8 k-points, spin-polarised): 13 to 63 s each on 4 vCPUs (Intel Xeon).", "PBEsol+U search for the lowest filling of the orbitals (12 atoms, 8 k-points, spin-polarised, light settings): 2.6 min on 4 vCPUs (Intel Xeon).", "r²SCAN+rVV10 single point with independent-particle optics, 2 runs (12 atoms, 126 k-points, spin-polarised): 73 s (1 k-point for the optics, 39 empty bands) and 8.6 min (75 empty bands, k·p interpolation between the k-points) on 16 vCPUs (Intel Xeon).", "Together these used 4.6 vCPU-hours."]}}